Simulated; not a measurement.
{"formula": "C14H18ClNO2", "space_group": "P-1", "property": "refractive index and optical absorption", "method": {"name": "r²SCAN+rVV10 by independent particles, moved to HSE06's gap, without excitons, local fields, phonons or spin–orbit coupling", "program": "dft", "known_error": "In our tests on three crystals of molecules or rare-gas atoms the refractive index was 6 to 9% too high, partly because their relaxed cells are denser than the measured ones."}, "notes": ["Local fields, which are strong in a molecule or a molecular ion, would lower the index most along its bonds, and can halve the birefringence, though they hardly changed a carbonate's.", "The onsets rest on HSE06's gap, which is too narrow in such crystals, and leave out excitons, which lower a real edge and so take back much of that error, or reverse it. In our two tests, that gap lay 0.3 and 0.4 eV above the measured edge of absorption.", "Coordinates of k are in the reciprocal axes of the conventional cell.", "The remaining notes are on the crystal's structure and ground state.", "In a crystal of molecules, the gap in r²SCAN+rVV10 was typically 35 to 45% narrower than by G₀W₀ in our tests."], "structure": {"cell": {"a": 5.271, "b": 9.919, "c": 13.544, "alpha": 68.54, "beta": 83.62, "gamma": 82.84}, "sites": [["C", "2i", 0.0269, 0.2174, 0.3616], ["C", "2i", 0.0184, 0.8281, 0.7307], ["C", "2i", 0.0228, 0.6938, 0.8339], ["C", "2i", 0.0406, 0.7291, 0.9323], ["C", "2i", 0.0506, 0.7894, 0.1172], ["C", "2i", 0.1556, 0.1527, 0.9456], ["C", "2i", 0.1588, 0.1837, 0.0375], ["C", "2i", 0.1318, 0.6378, 0.5349], ["C", "2i", 0.174, 0.5433, 0.7218], ["C", "2i", 0.221, 0.5753, 0.8194], ["C", "2i", 0.2461, 0.6747, 0.9966], ["C", "2i", 0.2524, 0.7038, 0.089], ["C", "2i", 0.2556, 0.9084, 0.7077], ["C", "2i", 0.4604, 0.108, 0.5868], ["H", "2i", 0.0504, 0.412, 0.4541], ["H", "2i", 0.0303, 0.1239, 0.4359], ["H", "2i", -0.0119, 0.4961, 0.7347], ["H", "2i", 0.1429, 0.0945, 0.2619], ["H", "2i", 0.1668, 0.3462, 0.158], ["H", "2i", 0.1244, 0.7357, 0.4636], ["H", "2i", 0.2177, 0.2603, 0.3456], ["H", "2i", 0.2093, 0.4757, 0.8895], ["H", "2i", 0.2873, 0.5607, 0.5225], ["H", "2i", 0.3108, 0.0852, 0.9224], ["H", "2i", 0.3212, 0.1409, 0.0862], ["H", "2i", 0.3217, 0.4622, 0.7089], ["H", "2i", 0.4068, 0.6099, 0.9742], ["H", "2i", 0.4143, 0.6096, 0.8104], ["H", "2i", 0.4126, 0.6611, 0.1385], ["H", "2i", 0.3605, 0.9578, 0.4185], ["H", "2i", 0.4273, 0.1913, 0.5095], ["H", "2i", 0.4685, 0.1562, 0.6469], ["O", "2i", 0.2481, 0.0199, 0.6138], ["O", "2i", 0.4298, 0.8824, 0.7649], ["N", "2i", 0.1742, 0.6739, 0.626], ["Cl", "2i", 0.0575, 0.8222, 0.2346]], "relaxed_in": "r²SCAN+rVV10", "starting_structure": "a measured one from the Crystallography Open Database"}, "values": {"refractive_index_at_long_wavelengths": 1.67, "electronic_permittivity": 2.79, "refractive_index_at_589_nm": 1.7, "refractive_index_at_589_nm_by_polarisation": {"at 41° from b": 1.58, "at 40° from a": 1.71, "at 17° from c": 1.79}, "birefringence_at_long_wavelengths": 0.191, "birefringence_at_589_nm": 0.211, "abbe_number": 36, "onset_of_direct_absorption_at_1_per_μm_eV": 4.98, "onset_above_band_gap_eV": 0.26, "onset_of_direct_absorption_at_10_per_μm_eV": 5.36, "direct_absorption_at_589_nm_per_μm": 0, "efficiency_of_an_ideal_solar_cell_0.5_μm_thick_by_direct_absorption_percent": 0.0}, "ground_state": {"method": "r²SCAN+rVV10", "program": "dft", "energy_above_hull_meV_per_atom": 193, "magnetic_order": "none"}, "notes_on_the_results": {"notes": ["Every transition is moved up by 1.01 eV, which makes the least direct gap 4.74 eV, as in HSE06. That is also its band gap, to within 0.02 eV.", "The transition across r²SCAN+rVV10's least direct gap, at the zone-boundary point k = (0.5, 0.5, 0.5), is forbidden or nearly so: its Kane energy 2|p|²/m is under 0.01 eV. The first transition at that point whose mean Kane energy is 1 eV or more lies 0.70 eV higher.", "Some polarisation reaches 1 per μm at 4.96 eV, and at 5.32 eV all of them do, a spread of 0.36 eV. The first polarisation lies at 47° from c and the last at 25° from b, 80° apart.", "Up to 12 eV, the mean ε₂, smoothed by 0.1 eV, has 5 peaks, of which the lowest in energy and the most prominent are 2.8 at 5.9 eV, 2.6 at 6.4 eV, 1.1 at 7.9 eV and 1.9 at 9.9 eV.", "The remaining notes are on the crystal's structure and ground state.", "Its volume ends 7% smaller than in the measured structure from which it began. The calculation leaves out thermal and zero-point expansion."]}, "run_times": {"this_property": ["HSE06 single point with band energies (72 atoms, 12 k-points, bands at 5 k-points): 35 s on 32 vCPUs (Intel Xeon).", "r²SCAN+rVV10 single point with independent-particle optics (72 atoms, 30 k-points, 263 bands, k·p interpolation between the k-points): 98 s on 16 vCPUs (Intel Xeon).", "r²SCAN+rVV10 single point with independent-particle optics (72 atoms, 30 k-points, 1 k-point for the optics, 106 empty bands): 63 s on 16 vCPUs (Intel Xeon).", "Together these used 62 vCPU-minutes."]}}